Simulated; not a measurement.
{"formula": "Ni5Rh5Pt2", "space_group": "C2/m", "property": "orbital make-up of the electronic states", "method": {"name": "r²SCAN, with Löwdin's projections of the states", "program": "our DFT code", "known_error": "In our tests on 61 crystals, our DFT code and VASP agreed within 0.05 eV on a centre and 1 point on a share nine times in ten, but another choice of orbitals often changes a share by 10 to 60% of itself, and typically moves a centre by 0.1 eV, or by 0.3 for an early metal's d and 0.7 for a metal's p."}, "notes": ["Our DFT code projects the states on free atoms' orbitals, made orthogonal by Löwdin's method, and our own script averages over energy, so counts and shares are approximate.", "A shell's centre is the mean energy of the middle 80% of its filled states, over all its element's atoms, and its marks are the means around their 10% and 90% points. Its count includes its share of the bonds, so a formally empty shell has one too.", "Energies are from the Fermi level, and states are counted down to −12 eV. A shell may have gaps between its marks, so its centre is a mean and needn't be a level. Weight in a distant band can pull a mark far out, and the centre too.", "Densities of states are of both spins, and are converged to about 5%, except beside narrow peaks and in dips. Those at the Fermi level are averaged over about 0.1 eV, so beside a steep edge they take in its tail.", "The rest of the states lies in shells that aren't named, such as most elements' outer s, or in no orbital, as between the atoms. Most metals' empty p shells aren't projected on, so their neighbours' counts and shares take in part of that weight.", "These states are calculated without spin–orbit coupling, which would split Pt 5d.", "The remaining notes are on the crystal's structure and ground state.", "The magnetic orders were compared without spin–orbit coupling, which is strong on Rh, and can change which is lowest.", "r²SCAN can give a metal moments that are too large, or that the real one lacks, and can choose the wrong order."], "values": {"filled_shells": {"Ni 3d": {"electrons_per_atom": 8.7, "centre_eV": -2.17, "lower_mark_eV": -4.3, "upper_mark_eV": -0.6}, "Rh 4d": {"electrons_per_atom": 8.3, "centre_eV": -2.97, "lower_mark_eV": -5.4, "upper_mark_eV": -0.6}, "Pt 5d": {"electrons_per_atom": 8.9, "centre_eV": -3.79, "lower_mark_eV": -5.9, "upper_mark_eV": -0.9}}, "states_at_the_fermi_level_per_eV_per_atom": 1.02, "mean_states_per_eV_per_atom_in_ranges_from_the_fermi_level": {"−1.5 to 0 eV": 1.59, "−0.3 to 0 eV": 1.19, "0 to 0.3 eV": 0.92, "0 to 1.5 eV": 0.79}, "shares_at_the_fermi_level_percent": {"Rh 4d": 43, "Ni 3d": 41, "Pt 5d": 9, "the rest": 6}, "states_at_the_fermi_level_per_eV_per_atom_of_its_element": {"Ni 3d": 1.0, "Rh 4d": 1.06, "Pt 5d": 0.58}}, "structure": {"cell": {"a": 11.265, "b": 3.7, "c": 8.355, "beta": 116.79}, "sites": [["Ni", "2a", 0, 0, 0], ["Ni", "4i", 0.0812, 0, 0.744], ["Ni", "4i", 0.1634, 0, 0.499], ["Rh", "2d", 0, 0.5, 0.5], ["Rh", "4i", 0.2513, 0, 0.2603], ["Rh", "4i", 0.4138, 0, 0.7419], ["Pt", "4i", 0.3387, 0, 0.0045]], "relaxed_in": "r²SCAN", "starting_structure": "a calculated one from the Alexandria database"}, "ground_state": {"method": "r²SCAN", "program": "our DFT code", "energy_above_hull_meV_per_atom": 48, "magnetic_order": "ferromagnetic"}, "notes_on_the_results": {"notes": ["Within 1.5 eV of the Fermi level the density of states, per eV and atom and averaged over about 0.1 eV, is highest (2.14) at the lower end of that range. Within 1.5 eV of the Fermi level it is lowest (0.28) at the upper end of that range."]}, "run_times": {"this_property": ["Our DFT code, r²SCAN single point with density of states (12 atoms, 11×11×11 k-mesh, 20×20×20 k-mesh for the density of states, spin-polarised): 6.4 min on 16 vCPUs (AMD EPYC)."]}}